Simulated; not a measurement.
{"formula": "Zr2Ni3Al5", "space_group": "Cmc2_1", "property": "optical response and colour of a metal", "method": {"name": "r²SCAN", "program": "dft", "known_error": "In our tests on 21 metals, its reflectance near 633 nm missed the measured one by 4 percentage points in the median, but by 19 to 28 in copper, TiN and AuAl₂, and in an earlier test by 38 in VN."}, "notes": ["The spectrum is that of independent particles, without local fields or spin–orbit coupling. The free electrons' damping isn't calculated, but taken as 0.1 eV. The transitions between bands are smeared by 0.1 eV, and their lifetimes, which would smooth peaks and dips, are left out.", "A reflectance is a flat surface's at normal incidence, and the colour is that of its mirror reflection in daylight. They and ε are means over polarisations. The film is free-standing and has that mean ε, and the sunlight is AM1.5G. The sphere is far smaller than the wavelength, and a value for a range is a mean over photon energy. The dip is the lowest clear local minimum from 390 to 750 nm, and its place is only rough.", "The lowest plasmon is taken as the first energy at which ε₁ rises through zero with an ε₂ under 2, or under 5 if that zero is sharp. The strongest peak of energy loss can lie far higher. Over 8 eV ε₁ often grazes zero, so the plasmon can be many eV wide, and another zero could have counted. Its energy hasn't been tested against measurement."], "structure": {"cell": {"a": 4.007, "b": 23.742, "c": 6.35}, "sites": [["Zr", "4a", 0, 0.0221, 0], ["Zr", "4a", 0, 0.3271, 0.0381], ["Ni", "4a", 0, 0.1081, 0.7481], ["Ni", "4a", 0, 0.2737, 0.5499], ["Ni", "4a", 0, 0.4525, 0.7772], ["Al", "4a", 0, 0.0974, 0.3643], ["Al", "4a", 0, 0.2077, 0.8415], ["Al", "4a", 0, 0.2126, 0.251], ["Al", "4a", 0, 0.3748, 0.5153], ["Al", "4a", 0, 0.4466, 0.1667]], "relaxed_in": "r²SCAN", "starting_structure": "a calculated one from the Alexandria database"}, "values": {"unscreened_plasma_energy_of_free_electrons_eV": 3.11, "least_unscreened_plasma_energy_over_polarisations_eV": 1.5, "polarisation_of_plasmon_and_onset": "along a", "lowest_plasmon_eV": 17.09, "interband_onset_eV": null, "reflectance_percent": {"450 nm": 46, "550 nm": 51, "633 nm": 54, "650 nm": 54}, "permittivity_at_633_nm": {"ε1": 0.49, "ε2": 22}, "dip_in_reflectance": {"wavelength_nm": 400, "reflectance_percent": 45}, "interband_ε2": {"0.5 eV": 64, "0.75 eV": 36, "1 eV": 27, "1.25 eV": 28, "1.5 eV": 26, "2 eV": 21, "3 eV": 14, "5 eV": 9.4}, "colour_CIELAB": {"L*": 77, "a*": 1, "b*": 5, "C*": 5}, "sunlight_absorbed_by_an_opaque_piece_percent": 45, "daylight_through_a_10_nm_film_percent": 25, "width_of_hyperbolic_range_eV": 0.0, "absorption_of_a_small_sphere_in_water_um2_per_um3": {"400 to 700 nm": 15, "700 to 1350 nm": 5.3}, "mean_interband_ε2_from_800_to_2500_nm": 33}, "ground_state": {"method": "r²SCAN", "program": "dft", "energy_above_hull_meV_per_atom": 42, "magnetic_order": "none"}, "notes_on_the_results": {"notes": ["The free electrons' plasma energy is 3.11 eV (4.6 along a, 1.5 along b and 2.4 along c). The plasmon is given for light polarised along a, where the crystal conducts best. That polarisation's ε₁ first rises through zero at 1.39 eV, but with an ε₂ of 19 that is too damped to count as a plasmon. The lowest zero that is sharp, or has little loss, is the plasmon at 17.09 eV.", "For light polarised along a, the ε₂ of the transitions between bands is already over 1 at 0.3 eV, the lowest energy that is looked at, so no onset is given. A clear window, in which it stays under 1 just above the plasmon, is looked for only where the plasmon lies under 5 eV.", "At 633 nm, by axis, ε is 2.6 + 17i along a, 1.7 + 24i along b and −2.9 + 24i along c. Depending on the polarisation, it reflects 49% along a, 56% along b and 59% along c, a contrast of 10 points.", "The absorption of a small sphere of it in water has no strong, clear peak between 0.5 and 5 eV, but rises to 55 μm² per μm³ by 5 eV. The sphere's plasmon needs ε₁ near −3.5 and a small ε₂.", "From 0.69 eV to 1.39 eV, ε₁ is negative for one polarisation and positive for another, and that is the widest of several such stretches. But to count as hyperbolic it has to be larger in size than ε₂ in both, and no such range is 0.05 eV wide. Within that stretch it comes nearest at 1.07 eV, where ε is −6.2 + 22i along a, 7.8 + 29i along b and 8.3 + 33i along c."]}, "run_times": {"this_property": ["r²SCAN single point with independent-particle optics (20 atoms, 288 k-points, 238 bands, k·p interpolation between the k-points): 1.8 min on 16 vCPUs (AMD EPYC)."]}}